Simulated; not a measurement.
{"formula": "BaLaRh4", "space_group": "F-43m", "property": "surface energy and work function", "of": {"face": "(1 0 0)", "termination": "half a plane of La, with 2 Rh at 0.97 Å beneath it as cut"}, "method": {"name": "r²SCAN on a slab", "program": "dft", "known_error": "In our r²SCAN tests, work functions were 0.2 eV too low on average and up to 0.7 (37 faces of 16 crystals), and five elements' mean surface energies within 21% of measurement; compounds' are untested."}, "notes": ["The surface stress is rough: in our test on one face of a metal, it went from 0.8 to 1.9 N/m with the mesh and the thickness.", "The cut leaves half of one plane on each side, and a face that ends in a whole plane can have very different values.", "The cut breaks 20.0 La–Rh (3.21 Å), 13.3 Ba–Rh (3.21 Å), 13.3 Rh–Rh (2.74 Å) and 6.7 Ba–La (3.35 Å) bonds per nm², for the two new faces together.", "The slab is bare and stoichiometric. A learned potential (PET-OMat) chose its cut and starting positions, from which r²SCAN relaxed it. A reconstruction may have been missed, and no other thickness was tried."], "caution": "Some of these results are doubtful; see the notes after them.", "values": {"surface_energy_J_per_m2": 1.17, "work_function_eV": 2.77, "tensile_surface_stress_averaged_over_directions_N_per_m": 0.7, "outer_atoms_move_out_from_slab_middle_A": {"La": -0.63}}, "structure": {"cell": {"a": 7.741}, "sites": [["Ba", "4a", 0, 0, 0], ["La", "4c", 0.25, 0.25, 0.25], ["Rh", "16e", 0.6247, 0.6247, 0.6247]], "relaxed_in": "r²SCAN", "starting_structure": "a calculated one from the Alexandria database", "slab": {"atoms": 48, "thickness_A": 15.5, "surface_cell": {"a": 7.74, "b": 7.74, "gamma": 90.0}}}, "ground_state": {"method": "r²SCAN", "program": "dft", "energy_above_hull_meV_per_atom": 21, "magnetic_order": "none"}, "notes_on_the_results": {"notes": ["Relaxing moves Ba atoms by up to 1.3 Å, so the values are of a face that has rearranged, and may no longer end as it was cut."]}, "run_times": {"this_property": ["The learned potential PET-OMat, first guess at the structure, which DFT may not use (6 atoms): 9 s on 4 vCPUs (AMD EPYC).", "The learned potential PET-OMat, screening and relaxations of candidate slabs, 3 runs (at most 112 atoms): from 40 s (1 face) to 2.7 min (7 faces) on 16 vCPUs, summing to 4.7 min.", "r²SCAN relaxation in a fixed cell, 4 runs (cell with vacuum): from 17 s (18 atoms, 49 k-points, 5 steps) to 2.4 min (36 atoms, 28 k-points, 11 steps) on 16 vCPUs, summing to 5.9 min.", "r²SCAN relaxation in a fixed cell (48 atoms, 25 k-points, cell with vacuum, 6 steps): 2.3 min on 4 vCPUs (AMD EPYC 9R45).", "r²SCAN single point, 6 runs: from 17 s (18 atoms, 100 k-points, cell with vacuum) to 1.7 min (12 atoms, 900 k-points) on 16 vCPUs, summing to 6.8 min.", "r²SCAN single point, 3 runs: from 89 s (6 atoms, 1,500 k-points) to 3.1 min (12 atoms, 833 k-points) on 4 vCPUs (Intel Xeon), summing to 6.8 min.", "Together these used 5.2 vCPU-hours.", "These runs were for 5 cuts of its faces together."]}}